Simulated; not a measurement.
{"material": "amorphous Ti₃₀Sc₂₅Ta₂₃Al₂₂ oxide", "family": "amorphous high-κ oxides", "design": {"base": "Ti", "second": "Sc", "second_percent": 25, "third": "Ta", "third_percent": 23, "fourth": "Al", "fourth_percent": 22, "nitrogen": 0}, "nominal_atomic_percent": {"Al": 7.64, "O": 65.28, "Sc": 8.68, "Ta": 7.99, "Ti": 10.42}, "method": "One cell of this glass, which learned potentials quenched from the melt and DFT then relaxed. One cell's values scatter about the glass's. Springs kept the hot anions from pairing. So fast a quench leaves more disorder than a real glass has, and the composition may really crystallise or unmix. VASP then calculated the cells in r²SCAN+rVV10 at one k-point, without spin. A cell counts as relaxed if no force is over 0.15 eV/Å. A learned potential proposes how the ions follow a strain or a field, and directions in which it slides are pinned. That can leave one cell's modulus a fifth too high. The moduli are Voigt's averages, an upper bound. Neighbours are counted within 1.32 times the cation's usual distance to its three nearest anions, and their means are over the cations. The mean bond length averages each kind of bond's median. The formation energy is from the elements' crystals and molecules, whose runs had their own cutoff and k-meshes, with no correction. The electrons' responses are plain r²SCAN's. The spectrum is of independent electrons on a finer mesh, with the empty bands raised by HSE06's shift. Tauc's line is fitted where α is 30,000 to 200,000 per cm, and no gap is given where it ends well below the cells' lowest transitions. The index is at 633 nm, from ε∞ in a finite field, with that spectrum's dispersion.", "check_against_measurements": {"summary": "Against measurements on dense films and bulk glasses of oxides and oxynitrides, this method's mean error, and its root-mean-square error in a change, were: density 1% low and 5% (45 cases); Young's modulus 18% low and 21% (29 cases); index 1% high and 3% (34 cases); dielectric constant κ 3% low and 37% (76 cases); Tauc gap 13% low and 23% (31 cases, and 1 with no value). Over amorphous materials of all sorts, they were 1% high and 2% for 50 bond lengths, and 1% high and 13% for 53 coordination numbers. No formation energy or thermal conductivity was compared.", "properties": {"density": {"bar": "met", "least_change_taken_as_resolved": "12%"}, "Young's modulus": {"bar": "missed, with an error in a change of 21% (23% among films), against a bar of 11% and 64% for predicting no change", "least_change_taken_as_resolved": "26%"}, "refractive index": {"bar": "missed, with an error in a change of 4.1% among films, against a bar of 3.5% and 19% for predicting no change", "least_change_taken_as_resolved": "7%"}, "dielectric constant κ": {"bar": "missed, with an error in a change of 37% (45% among films), against a bar of 15% and 90% for predicting no change", "least_change_taken_as_resolved": "57%"}, "Tauc gap": {"bar": "missed, with an error in a change of 23%, against a bar of 9% and 39% for predicting no change", "least_change_taken_as_resolved": "26%"}, "mean bond length": {"bar": "missed, with an error in a change of 2.7% among films, against a bar of 2% and 22% for predicting no change", "least_change_taken_as_resolved": "4%"}, "mean coordination number": {"bar": "missed, with an error in a change of 13% (15% among films), against a bar of 10% and 69% for predicting no change", "least_change_taken_as_resolved": "17%"}}}, "atoms_in_the_cell": {"Al": 8, "O": 65, "Sc": 9, "Ta": 7, "Ti": 11}, "density_g_per_cm3": 4.733, "youngs_modulus_gpa": 96.114, "mean_coordination": 5.314, "mean_bond_length_angstrom": 1.956, "formation_energy_ev_per_atom": -3.326, "bulk_modulus_gpa": 61.667, "shear_modulus_gpa": 38.748, "failures": [], "structure_from_the_learned_potential": {"cubic_cell_side_angstrom": 10.663, "positions_angstrom": {"Al": [[4.137, 3.077, 9.769], [3.862, 10.455, 0.295], [2.774, 9.835, 3.302], [7.19, 8.98, 7.412], [8.599, 1.096, 6.885], [2.302, 10.313, 6.307], [10.247, 10.48, 3.062], [2.924, 7.427, 0.829]], "O": [[4.694, 5.083, 2.897], [2.659, 0.794, 7.609], [2.39, 3.191, 9.232], [5.893, 7.764, 8.232], [9.831, 7.462, 6.204], [2.949, 0.886, 2.476], [6.226, 10.439, 7.228], [9.133, 6.731, 1.04], [6.726, 5.779, 10.384], [6.918, 4.939, 2.017], [3.11, 7.695, 9.716], [10.289, 1.676, 7.038], [8.059, 1.59, 2.204], [6.974, 9.875, 3.125], [5.386, 6.205, 5.54], [4.426, 10.006, 9.264], [5.246, 2.061, 8.66], [2.054, 0.244, 4.681], [8.77, 10.052, 7.268], [5.475, 7.438, 3.407], [7.848, 2.249, 7.957], [10.452, 9.852, 9.427], [2.058, 10.261, 10.552], [4.56, 9.73, 3.959], [6.772, 8.816, 0.955], [3.802, 9.37, 6.725], [1.023, 7.765, 0.683], [1.493, 3.578, 2.526], [0.675, 5.18, 10.583], [1.575, 2.773, 5.254], [3.54, 1.546, 10.638], [8.362, 7.943, 8.332], [0.38, 7.279, 8.618], [3.666, 3.955, 0.917], [8.415, 3.282, 10.572], [10.456, 7.128, 3.716], [1.076, 9.752, 2.452], [9.603, 4.378, 1.942], [3.544, 6.838, 7.129], [5.757, 3.096, 0.218], [7.17, 8.572, 5.648], [6.427, 3.957, 4.742], [9.38, 3.577, 4.988], [4.546, 4.802, 9.17], [3.556, 9.021, 1.603], [7.853, 1.2, 5.308], [7.891, 6.443, 3.974], [9.453, 9.602, 4.28], [8.946, 5.498, 9.276], [0.965, 9.241, 6.735], [7.527, 0.58, 10.266], [5.36, 0.201, 1.297], [2.109, 5.501, 4.656], [6.714, 5.275, 7.58], [0.495, 2.006, 0.145], [9.476, 10.132, 1.436], [0.375, 4.68, 7.36], [5.834, 1.774, 3.638], [2.525, 8.28, 4.374], [4.752, 1.277, 5.905], [4.616, 6.801, 0.883], [10.657, 1.512, 3.145], [2.278, 6.156, 1.99], [3.577, 2.989, 3.716], [4.196, 3.892, 6.429]], "Sc": [[1.755, 1.319, 9.347], [1.133, 7.161, 5.174], [9.672, 2.448, 1.408], [0.126, 6.146, 1.957], [4.353, 7.965, 5.159], [7.81, 2.626, 3.953], [6.199, 0.04, 4.869], [1.713, 3.613, 0.444], [4.595, 1.977, 1.949]], "Ta": [[8.785, 7.916, 4.731], [7.131, 2.24, 9.658], [0.506, 9.497, 0.559], [0.065, 3.256, 6.159], [4.768, 5.361, 7.337], [5.279, 5.101, 0.931], [10.18, 8.805, 7.869]], "Ti": [[1.812, 1.9, 3.608], [4.086, 8.299, 8.411], [7.462, 10.443, 1.389], [8.365, 5.193, 0.75], [5.481, 8.853, 2.303], [4.654, 0.579, 7.721], [0.045, 5.564, 8.946], [7.35, 6.398, 8.786], [4.893, 2.834, 4.98], [6.222, 5.701, 3.972], [2.795, 4.823, 3.175]]}}, "structure_relaxed_by_dft": {"cubic_cell_side_angstrom": 10.661, "positions_angstrom": {"Al": [[4.146, 3.078, 9.763], [3.86, 10.454, 0.297], [2.78, 9.824, 3.299], [7.184, 8.966, 7.401], [8.609, 1.104, 6.875], [2.305, 10.298, 6.308], [10.247, 10.48, 3.062], [2.914, 7.426, 0.832]], "O": [[4.679, 5.087, 2.887], [2.663, 0.776, 7.612], [2.392, 3.186, 9.231], [5.883, 7.746, 8.218], [9.813, 7.474, 6.206], [2.958, 0.881, 2.479], [6.225, 10.426, 7.24], [9.129, 6.734, 1.037], [6.728, 5.785, 10.388], [6.912, 4.937, 2.021], [3.09, 7.69, 9.713], [10.291, 1.699, 7.041], [8.058, 1.585, 2.205], [6.98, 9.869, 3.125], [5.367, 6.191, 5.533], [4.42, 9.993, 9.272], [5.244, 2.059, 8.658], [2.059, 0.235, 4.681], [8.762, 10.055, 7.253], [5.488, 7.436, 3.396], [7.851, 2.252, 7.946], [10.465, 9.88, 9.413], [2.063, 10.268, 10.566], [4.562, 9.726, 3.953], [6.779, 8.807, 0.95], [3.813, 9.37, 6.721], [1.022, 7.761, 0.687], [1.495, 3.577, 2.523], [0.657, 5.173, 10.591], [1.576, 2.764, 5.252], [3.548, 1.55, 10.641], [8.357, 7.947, 8.336], [0.356, 7.293, 8.644], [3.675, 3.943, 0.908], [8.422, 3.282, 10.573], [10.457, 7.137, 3.724], [1.077, 9.746, 2.453], [9.595, 4.381, 1.959], [3.522, 6.839, 7.134], [5.767, 3.106, 0.205], [7.154, 8.571, 5.638], [6.412, 3.953, 4.732], [9.375, 3.576, 4.983], [4.543, 4.802, 9.167], [3.554, 9.018, 1.604], [7.851, 1.197, 5.304], [7.893, 6.42, 3.991], [9.46, 9.612, 4.29], [8.944, 5.496, 9.268], [0.981, 9.21, 6.727], [7.525, 0.578, 10.257], [5.358, 0.196, 1.307], [2.086, 5.503, 4.668], [6.71, 5.259, 7.586], [0.502, 2.01, 0.146], [9.472, 10.144, 1.438], [0.381, 4.719, 7.341], [5.831, 1.768, 3.64], [2.535, 8.274, 4.37], [4.76, 1.27, 5.91], [4.609, 6.812, 0.872], [0.004, 1.513, 3.131], [2.277, 6.143, 1.983], [3.575, 2.993, 3.713], [4.193, 3.885, 6.434]], "Sc": [[1.748, 1.314, 9.348], [1.135, 7.176, 5.202], [9.681, 2.449, 1.406], [0.121, 6.149, 1.963], [4.369, 7.962, 5.151], [7.801, 2.632, 3.954], [6.202, 0.027, 4.874], [1.722, 3.617, 0.44], [4.592, 1.98, 1.952]], "Ta": [[8.788, 7.917, 4.714], [7.13, 2.244, 9.646], [0.503, 9.499, 0.558], [0.068, 3.278, 6.155], [4.765, 5.371, 7.326], [5.271, 5.108, 0.927], [10.17, 8.814, 7.867]], "Ti": [[1.814, 1.893, 3.612], [4.076, 8.292, 8.414], [7.462, 10.459, 1.389], [8.364, 5.184, 0.754], [5.496, 8.853, 2.287], [4.652, 0.571, 7.72], [0.049, 5.571, 8.948], [7.353, 6.388, 8.787], [4.885, 2.828, 4.986], [6.223, 5.699, 3.955], [2.784, 4.822, 3.19]]}}, "run_times": ["melt and quench on the learned potential PET-MAD-S 1.6 (with VASP's single points, to correct its pressure), 6 runs (98 to 101 atoms): 4,582 to 9,138 s each on 4 vCPUs (AMD EPYC).", "r²SCAN+rVV10 relaxation in VASP, 6 runs (98 to 101 atoms): 620 to 3,118 s each on 16 vCPUs (AMD EPYC, Intel Xeon).", "r²SCAN response to a field in VASP, 4 runs (98 to 101 atoms): 882 to 2,465 s each on 16 vCPUs (AMD EPYC, Intel Xeon).", "r²SCAN+rVV10 force constants in VASP, 4 runs (98 to 101 atoms): 663 to 1,419 s each on 16 vCPUs (AMD EPYC, Intel Xeon).", "r²SCAN+rVV10 elastic constants in VASP, 6 runs (98 to 101 atoms): 934 to 3,015 s each on 16 vCPUs (AMD EPYC).", "HSE06 levels in VASP, 4 runs (98 to 101 atoms): 224 to 317 s each on 16 vCPUs (AMD EPYC).", "r²SCAN optical spectrum in VASP, 4 runs (98 to 101 atoms): 511 to 964 s each on 16 vCPUs (AMD EPYC, Intel Xeon)."]}